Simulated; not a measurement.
{"formula": "Y6FeSi2S14", "space_group": "P3", "property": "electric field gradients and quadrupole couplings", "method": {"name": "r²SCAN", "program": "dft", "known_error": "In our tests on 74 crystals, none a known magnet or with a U, 83 quadrupole couplings lay typically 10% from the measured ones, but small ones can be far off, and in four salts with nearly degenerate d orbitals Fe's Mössbauer splittings were mostly 1.6 to 3 times too large."}, "notes": ["The gradients are for atoms at rest. Vzz is the tensor's principal value of largest size. A coupling is the size of eQVzz/h, for the isotope's tabulated quadrupole moment Q (Stone, IAEA, INDC(NDS)-0833, 2021). A site's number counts its element's sites in the structure's order.", "The remaining notes are on the crystal's structure and ground state.", "r²SCAN can choose the wrong magnetic order, or give one to a crystal that really has none."], "caution": "The crystal's structure or ground state is in some doubt; see the notes after the results.", "values": {"sites": {"Y1": {"Vzz_1e21_V_per_m2": -6.38, "asymmetry": 0.57}, "Y2": {"Vzz_1e21_V_per_m2": -5.36, "asymmetry": 0.73}, "Fe": {"Vzz_1e21_V_per_m2": 14.9, "asymmetry": 0.12}, "Si1": {"Vzz_1e21_V_per_m2": -0.95, "asymmetry": 0.12}, "Si2": {"Vzz_1e21_V_per_m2": -0.83, "asymmetry": 0.08}, "S1": {"Vzz_1e21_V_per_m2": 9.43, "asymmetry": 0.0, "Vzz_axis": "along c (towards a neighbouring Si)", "isotope": "33S", "quadrupole_coupling_size_MHz": 15.8, "highest_NQR_line_MHz": 7.91}, "S2": {"Vzz_1e21_V_per_m2": 9.16, "asymmetry": 0.0, "Vzz_axis": "along c (towards a neighbouring Si)", "isotope": "33S", "quadrupole_coupling_size_MHz": 15.4, "highest_NQR_line_MHz": 7.69}, "S3": {"Vzz_1e21_V_per_m2": 2.76, "asymmetry": 0.73, "isotope": "33S", "quadrupole_coupling_size_MHz": 4.64, "highest_NQR_line_MHz": 2.51}, "S4": {"Vzz_1e21_V_per_m2": 9.69, "asymmetry": 0.19, "Vzz_axis": "towards a neighbouring Si", "isotope": "33S", "quadrupole_coupling_size_MHz": 16.3, "highest_NQR_line_MHz": 8.18}, "S5": {"Vzz_1e21_V_per_m2": 3.62, "asymmetry": 0.77, "isotope": "33S", "quadrupole_coupling_size_MHz": 6.08, "highest_NQR_line_MHz": 3.32}, "S6": {"Vzz_1e21_V_per_m2": 9.69, "asymmetry": 0.14, "Vzz_axis": "towards a neighbouring Si", "isotope": "33S", "quadrupole_coupling_size_MHz": 16.3, "highest_NQR_line_MHz": 8.16}}}, "structure": {"cell": {"a": 9.82, "c": 5.695}, "sites": [["Y", "3d", 0.1311, 0.358, 0], ["Y", "3d", 0.356, 0.2253, 0.4982], ["Fe", "1a", 0, 0, 0.7859], ["Si", "1b", "1/3", "2/3", 0.4159], ["Si", "1c", "2/3", "1/3", 0.9094], ["S", "1b", "1/3", "2/3", 0.7841], ["S", "1c", "2/3", "1/3", 0.278], ["S", "3d", 0.0927, 0.2463, 0.5449], ["S", "3d", 0.1057, 0.5832, 0.2678], ["S", "3d", 0.2478, 0.1568, 0.0244], ["S", "3d", 0.5233, 0.1057, 0.7617]], "relaxed_in": "r²SCAN", "starting_structure": "a calculated one from the Materials Project"}, "ground_state": {"method": "r²SCAN", "program": "dft", "energy_above_hull_meV_per_atom": 0, "magnetic_order": "antiferromagnetic", "kind_of_order_is_decided_in_this_method": false}, "notes_on_the_results": {"notes": ["By Löwdin's projections, S1's p orbital along the axis of Vzz holds 1.37 electrons, and the two across it 1.69 each on average; S4's p orbital along the axis of Vzz holds 1.38 electrons, and the two across it 1.67 each on average; S6's p orbital along the axis of Vzz holds 1.38 electrons, and the two across it 1.66 each on average. These counts move charge from anions to cations, so they compare only between sites with like neighbours, and to about 0.03 electron. In our tests such counts followed large changes of a gradient, but not always those of about 10%.", "The gradients are those of the magnetic state, whose order, uneven filling of the orbitals or slight distortion can give a site a gradient or an asymmetry that the structure's symmetry forbids. Where it makes a site's atoms differ, the largest is given. Vzz runs from ±2.62 to 2.76 at S3, from +3.47 to +3.62 at S5, from −6.38 to −6.14 at Y1 and from −5.36 to −5.09 at Y2. An NQR line leaves out the hyperfine field of that order, which would split it.", "The remaining notes are on the crystal's structure and ground state.", "The magnetic order is undecided, since the lowest states are too close to rank with confidence.", "A distortion to a lower symmetry strains the crystal by up to 0.4% and shifts atoms by up to 0.04 Å, which is averaged out in the structure that is given.", "Without a U, the gap in r²SCAN of a compound with moments on an open d shell can be several times too narrow."]}, "run_times": {"this_property": ["r²SCAN single point with electric field gradients (46 atoms, 48 k-points, spin-polarised): 4.2 min on 16 vCPUs (AMD EPYC).", "r²SCAN single point (46 atoms, 48 k-points, spin-polarised): 4.5 min on 16 vCPUs (AMD EPYC).", "Together these used 2.3 vCPU-hours."]}}